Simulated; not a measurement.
{"material": "amorphous Sb₁₃As₆Ge₆Se₇₅", "nominal_atomic_percent": {"As": 6.0, "Ge": 6.0, "Sb": 13.0, "Se": 75.0}, "how_its_cells_were_made": "A learned potential (a NEP) cooled 6 melts of about 100 atoms (starting temperature 1200 K) at 0.7 K/ps, under 0.3 GPa, and another, PET-MAD, annealed them. VASP, in r²SCAN+rVV10 without spin, then relaxed each glass's atoms and volume at 0 K. The melts were cooled under a load, which was chosen to bring six trial glasses near their measured densities. So fast a quench leaves more disorder than a real glass has, and the composition may really crystallise or unmix.", "cell": "Number 2 of 6. One cell's values scatter about the glass's.", "atoms_in_the_cell": {"As": 6, "Ge": 6, "Sb": 14, "Se": 77}, "structure": {"method": "A learned potential's quench, last relaxed in r²SCAN+rVV10 by our DFT code.", "cubic_cell_side_angstrom": 14.634, "positions_angstrom": {"As": [[14.55, 3.24, 10.3], [11.77, 10.92, 0.75], [14.44, 9.47, 7.77], [5.34, 8.35, 11.84], [2.8, 0.53, 1.26], [0.67, 6.84, 13.65]], "Ge": [[9.73, 12.04, 2.85], [3.56, 4.33, 5.46], [11.48, 14.36, 0.26], [1.21, 6.92, 6.26], [3.66, 12.24, 0.01], [3.33, 11.78, 5.94]], "Sb": [[11.38, 5.35, 9.56], [1.56, 14.16, 12.41], [10.12, 2.04, 7.05], [11.83, 9.15, 10.51], [5.97, 1.41, 13.64], [12.82, 5.42, 2.31], [9.12, 10.6, 5.83], [9.32, 4.51, 3.82], [8.1, 1.46, 10.11], [8.06, 4.75, 0.03], [8.97, 8.77, 14.57], [5.57, 11.02, 2.85], [4.88, 3.58, 8.98], [6.21, 1.83, 6.15]], "Se": [[9.08, 7.46, 10.35], [9.09, 12.64, 9.39], [6.07, 7.28, 8.26], [11.35, 1.52, 10.99], [12.45, 5.26, 14.42], [6.63, 8.67, 3.32], [1.41, 7.63, 1.16], [11.0, 3.72, 11.64], [8.29, 11.48, 1.09], [14.39, 9.79, 10.94], [11.98, 12.47, 13.55], [13.24, 1.29, 14.37], [2.65, 1.58, 13.72], [10.52, 9.98, 3.75], [3.59, 6.65, 6.0], [13.24, 3.9, 8.41], [7.9, 5.86, 5.54], [9.83, 1.34, 14.3], [6.75, 9.39, 5.55], [3.78, 4.14, 1.18], [0.28, 4.82, 5.59], [14.06, 10.71, 1.56], [5.16, 14.6, 4.7], [1.67, 13.43, 6.45], [14.14, 8.46, 2.24], [9.34, 6.43, 13.18], [0.04, 4.54, 14.03], [8.01, 12.39, 13.09], [7.87, 0.4, 0.58], [4.89, 6.04, 2.05], [1.79, 4.19, 3.87], [3.02, 8.03, 11.45], [4.92, 13.92, 1.14], [2.97, 6.39, 13.21], [10.57, 6.6, 2.8], [5.61, 2.62, 1.32], [3.41, 10.62, 9.56], [5.68, 3.79, 4.53], [8.49, 12.84, 4.7], [13.38, 0.71, 12.11], [7.27, 13.05, 10.91], [7.13, 3.51, 12.55], [11.91, 2.91, 2.51], [5.33, 12.98, 6.43], [5.52, 1.27, 9.95], [14.58, 13.16, 4.92], [11.36, 13.81, 2.58], [0.71, 7.36, 8.51], [3.38, 3.77, 11.05], [6.21, 6.61, 0.21], [3.16, 2.72, 7.18], [0.1, 8.87, 5.43], [12.27, 13.48, 7.64], [12.93, 11.88, 6.01], [2.33, 0.24, 10.01], [11.56, 8.9, 14.16], [6.17, 6.43, 10.33], [4.54, 10.15, 0.57], [12.8, 6.8, 11.17], [8.61, 1.67, 4.98], [5.59, 10.22, 10.39], [8.55, 8.29, 8.29], [12.35, 12.61, 9.82], [3.62, 12.55, 12.31], [11.21, 4.33, 5.75], [1.64, 4.92, 9.99], [14.62, 12.09, 10.3], [8.31, 10.08, 12.34], [8.46, 14.43, 7.98], [1.57, 13.08, 0.88], [3.37, 9.84, 7.35], [12.04, 8.97, 7.9], [0.39, 1.17, 9.08], [12.45, 2.5, 4.76], [3.12, 10.72, 3.87], [9.73, 7.16, 6.43], [8.46, 3.49, 8.45]]}}, "density": {"method": "The volume that VASP's r²SCAN+rVV10 gave after the learned potential's quench.", "known_error": "It was about 4% under the measured density in 32 chalcogenide glasses and films.", "g_per_cm3": 4.59}, "thermal_conductivity": {"method": "Calculated by the harmonic theory of Allen and Feldman, in r²SCAN+rVV10 without spin, by our plane-wave PAW DFT code. That relaxed the cell's atoms again at its volume, to 0.003 eV/Å, and found its force constants by perturbation theory, at 300 eV and Γ. They were interpolated to 4×4×4 wavevectors, with the long-ranged forces of the Born charges. A mode's diffusivity sums its couplings to the others by the heat flux, and we gave that sum's delta function a Gaussian's standard deviation of 0.33 meV, which is four spacings of the lower half of the modes. The modes have Bose–Einstein statistics, and the structure is frozen at every temperature. Anharmonicity, the long free paths of sound waves, any electrons' heat and a film's interfaces are left out.", "known_error": "It usually reads low, and it failed its check on changes. For about 35 chalcogenide glasses and films at room temperature, it gave a median of about 0.75 of the measured value, and 0.6 to 1.15 for eight in ten. Most bulk selenides read about 0.7, as did Ge₂Sb₂Te₅, the best-measured film, while one laboratory's films and two Te-rich glasses mostly read high. It followed the changes among bulk Ge–Ga–Se glasses, but among like tellurides it did worse than assuming none. Other temperatures are unchecked, and many such glasses soften or crystallise below 600 K.", "at_300_k_w_per_m_k": 0.138, "along_x_y_and_z_at_300_k_w_per_m_k": [0.144, 0.142, 0.128], "by_temperature_w_per_m_k": {"100 K": 0.127, "150 K": 0.133, "200 K": 0.136, "250 K": 0.137, "300 K": 0.138, "400 K": 0.138, "500 K": 0.139, "600 K": 0.139}}, "dielectric_response": {"method": "Perturbation theory in r²SCAN+rVV10 by our DFT code, on one shifted k-point, with the ions' part from the harmonic modes at Γ. One soft mode can dominate that part in a cell.", "known_error": "These weren't checked against measurements, and defect levels in a quenched cell's gap can inflate them. In 99 chalcogenide cells the electronic constant was a median 6% above that of a method in VASP, and the static one 9%.", "electronic_dielectric_constant": 8.49, "static_dielectric_constant": 14.1, "mean_born_charges_e": {"As": 1.72, "Ge": 2.6, "Sb": 2.83, "Se": -0.85}}, "run_times": ["r²SCAN+rVV10 relaxation, perturbation theory with a field and Allen–Feldman sums in our DFT code (103 atoms): 1,308 s on 16 vCPUs (AMD EPYC)."]}